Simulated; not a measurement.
{"formula": "CsSnBi", "space_group": "P6_3mc", "property": "refractive index and optical absorption", "method": {"name": "r²SCAN+rVV10 by independent particles, moved to HSE06's gap, without excitons, local fields, phonons or spin–orbit coupling", "program": "dft", "known_error": "In our test on PbTe, whose gap spin–orbit coupling nearly closes, this method falsely made it a solar cell of 28% efficiency."}, "notes": ["Coordinates of k are in the reciprocal axes of the conventional cell.", "The remaining notes are on the crystal's structure and ground state.", "The ground state's two gaps alone don't show whether spin–orbit coupling has inverted the bands.", "Without spin–orbit coupling, the gap in r²SCAN+rVV10 of a compound of Pb, Bi or Po can be far wider than the real one, as it is in PbTe and Bi₂Te₃."], "caution": "Some of these results are doubtful; see the notes after them.", "values": {"refractive_index_at_long_wavelengths": 3.82, "electronic_permittivity": 14.6, "refractive_index_at_589_nm": 3.97, "refractive_index_at_589_nm_by_polarisation": {"across c": 4.28, "along c": 3.28}, "birefringence_at_long_wavelengths": 0.456, "birefringence_at_589_nm": 0.999, "abbe_number": null, "onset_of_direct_absorption_at_1_per_μm_eV": 0.32, "onset_above_band_gap_eV": 0.09, "onset_of_direct_absorption_at_10_per_μm_eV": 1.39, "direct_absorption_at_589_nm_per_μm": 28, "efficiency_of_an_ideal_solar_cell_0.5_μm_thick_by_direct_absorption_percent": 2.3}, "structure": {"cell": {"a": 4.575, "c": 14.146}, "sites": [["Cs", "2b", "1/3", "2/3", 0], ["Sn", "2a", 0, 0, 0.2024], ["Bi", "2b", "1/3", "2/3", 0.3035]], "relaxed_in": "r²SCAN+rVV10", "starting_structure": "a calculated one from the Alexandria database"}, "ground_state": {"method": "r²SCAN+rVV10", "program": "dft", "energy_above_hull_meV_per_atom": 12, "magnetic_order": "none"}, "notes_on_the_results": {"notes": ["Spin–orbit coupling takes much of HSE06's least direct gap, so this spectrum, which lacks it, may be far from the real one.", "Every transition is moved up by 0.05 eV, which makes the least direct gap 0.32 eV, as in HSE06. The band gap in HSE06 is 0.23 eV, and without phonons nothing is absorbed between the two.", "The transition across r²SCAN+rVV10's least direct gap, at a point near k = (0.04, 0.01, 0), is allowed: its Kane energy 2|p|²/m is 2.31 eV, as a mean over polarisations (2.1 across c and 2.8 along c).", "Up to 7 eV, the mean ε₂, smoothed by 0.1 eV, has peaks of 4.0 at 0.4 eV, 20 at 2.8 eV, 12 at 3.8 eV and 3.8 at 5.9 eV.", "Light of 589 nm lies above the direct gap, so the index there is the real part of a complex one, which we haven't tested and which can change fast with the wavelength. The mean index rises by 0.0517 from 656 to 486 nm, for an Abbe number of 57.5, which doesn't count, since the crystal absorbs at or near those wavelengths.", "Sunlight (AM1.5G) offers 69.0 mA/cm² above the band gap of 0.23 eV, of which a film 500 nm thick on a mirror, with no reflection at its front, absorbs 66.3 by direct transitions. With only the radiative loss of a perfect absorber with that gap, a film's efficiency would be 2.3%.", "Spin–orbit coupling, which is left out, narrows the least direct gap by 0.13 eV, and may move the onsets by as much. A solar cell's efficiency could be far from this one.", "Spin–orbit coupling may invert these bands, which would make this spectrum's edge false.", "The onsets share the error of HSE06's gap. In our tests on 27 semiconductors to which it gave under 1 eV, HSE06 missed the measured gap by 0.2 eV on average.", "The remaining notes are on the crystal's structure and ground state.", "The crystal lies 12 meV per atom above another structure of this formula, one from our own calculations in space group Imm2."]}, "run_times": {"this_property": ["HSE06 single point with band energies, 4 runs (6 atoms, 72 k-points): from 26 s (bands at 3 k-points) to 53 s (bands at 14 k-points) on 16 vCPUs, summing to 3.1 min.", "r²SCAN+rVV10 single point with independent-particle optics (6 atoms, 192 k-points, 81 bands, k·p interpolation between the k-points): 54 s on 4 vCPUs (Intel Xeon).", "r²SCAN+rVV10 single point with independent-particle optics (6 atoms, 192 k-points, 1 k-point for the optics, 10 empty bands): 32 s on 4 vCPUs (Intel Xeon).", "Together these used 55 vCPU-minutes."]}}